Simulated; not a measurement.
{"property": "capture of carriers at a defect's level", "host": "monoclinic ZrO₂", "formula": "ZrO2", "space_group": "P2_1/c", "defect": "Pd on a site of Zr", "symbol": "Pd_Zr", "level": "(-2/-3)", "series": ["Capture at the levels of Pd_Zr in monoclinic ZrO₂", "Capture at the (-2/-3) level of Pd_Zr in monoclinic ZrO₂, alone and with a neighbouring defect", "Capture at the (-2/-3) level of defects on a site of Zr in monoclinic ZrO₂", "Capture at the (-2/-3) level of Pd on a cation's site, in several hosts"], "method": "Every value is calculated by DFT, and not measured, in our plane-wave PAW DFT code. Each is under its method's name: the screened hybrid HSE06; DD-r²SCAN, which is r²SCAN with a share of 1/ε∞ = 0.206 of unscreened exact exchange; the middle-range hybrid HISS; or plain r²SCAN, whose gap is too narrow. The cell has 144 sites, on r²SCAN's lattice, with one mean-value k-point and smooth cutoffs centred on 510 eV (HSE06 and HISS) and 540 eV (DD-r²SCAN and r²SCAN). Each charge's start came from a search of many sites, shapes and spins in r²SCAN and HSE06. HSE06 relaxed those starts. To find two states that a downhill path joins, one charge's structure is then given the other charge and relaxed. Each method relaxed both states at those spins, and followed each along the line through the minima, with closed shells kept unpolarised. Lower electronic states were searched for at both minima's structures, and not at the other points. The points take a looser SCF tolerance than the default, which moved a test's energy by under 0.2 meV. Where the carrier leaves its orbital on the defect, the difference of the two curves is extended as a straight line. Levels have Kumagai and Oba's correction (Phys. Rev. B 89, 195205), and count from that method's own band edges. The ions beyond the cell are added, as a second vibration that a point charge displaces, to the relaxation energies, Huang–Rhys factors, light, barriers and cross-sections. Cross-sections follow Alkauskas, Yan and Van de Walle (Phys. Rev. B 90, 075202), on each method's anharmonic curves. All take HSE06's electron–phonon coupling with the bands within 26 meV of the edge, uncorrected for the cell's charge, and a point charge's Sommerfeld factor at HSE06's harmonic mean mass. That analysis is by our own code. There is no spin–orbit coupling, dispersion term, vibrational entropy or narrowing of the gap by vibrations.", "lab_check": {"result": "This kind missed most of the marks that were set before it was compared with measurements. Only its levels passed. The figures are HSE06's, mostly for Si, Ge and GaN, and no gate oxide or silicon nitride was checked.", "levels": "Passed in HSE06 and DD-r²SCAN, and missed in the other two. 55 of 57 were found, and missed by 0.13 eV on average (10% of the gap), and by up to 0.67. DD-r²SCAN's missed by 0.13, HISS's by 0.18 and r²SCAN's by 0.28. Differences within a host missed by 0.14 eV, which is 90% of their mean size, though those over 0.2 eV had the right sign in 93% of pairs. The only three in oxides (Ga₂O₃ and ZnO) were all about 0.4 eV too shallow (34 to 71% of their depth). HSE06's gaps of GaN and AlN are 8% too narrow, and the other hybrids' 5 to 16% too wide. Oxides' gaps may be further off.", "relaxation_energies": "Missed. 20 were too large by 0.17 eV on average (53% of the measured mean), as an offset and not a factor, and the other hybrids' were larger still. In GaN about 0.07 eV of that comes from how the measured ones are defined. Changes within a host were good to 28%, and those over 0.1 eV had the right sign in 96% of pairs. Ten phonon energies were 37% too low, largely as they leave out the ions beyond the cell.", "light": "Missed. All 16 energies were too low, by 0.45 eV on average (17%; DD-r²SCAN's missed by 12% and HISS's by 11%) and by up to 1.3 in ZnO, though changes over 0.2 eV within a host all had the right sign. Ten widths in GaN were within 11% on average, but their order was unreliable.", "cross_sections": "Missed badly. 30 of 44 got a value. The 16 that release under three times their relaxation energy were off by a median factor of 10, and by up to 10⁵. The other 14 were off by a median factor of about 6,000, and by up to 10¹⁰ or more, nearly all too low, as were all 7 at attractive centres.", "barriers": "Missed. The cross-sections' own had a value for only 11, which missed by 0.02 eV on average, or as much as their size. Of the 16 classical barriers on the curves, 8 were under 0.1 eV, and the rest were 0.12 to 2.3 eV. So a high barrier or a small cross-section here doesn't show that the real capture is slow."}, "known_error": "A random sample, of 69 levels of 25 defects, was repeated in HSE06 in a cell about twice as large, at one k-point. In gaps over 2 eV the levels moved by 0.3% of the gap on average, the relaxation energies by 1.5% of their mean and the barriers by 5% of theirs. In narrower gaps those were 1.3%, 7% and 27%, the last mostly in a few cases. Cross-sections typically moved under twofold, but at worst by over 10⁵ (in Ge). By the later, fuller set of those repeats, about one in nine distances between the minima, and one in seven Huang–Rhys factors, moved by 10% or more. Searching 26 crossings in all coordinates changed their barriers by about 20% of their mean, and lowered 5 by over 0.1 eV. In a small cell, VASP's HSE06 repeated 172 sums of the two relaxation energies to 0.3% of their mean in the wider gaps, and to 0.5% in the narrower. In one more it ended in another electronic state, and was 55% higher. A barrier that rests on an extended curve is rough. Searching 47 defects again, with three times the random moves, found a state that was over 0.1 eV lower at 5 of their 154 stable charges (3%), all in oxides.", "definitions": "Q is the mass-weighted distance along the straight line from the higher charge's minimum (x = 0) to the lower's (x = 1). A charge's relaxation energy is its energy at the other's structure above its own minimum. Its phonon energy is from the cell's curvature along Q about that minimum, and its Huang–Rhys factor counts the phonons in its relaxation. A barrier on the curves is the least classical energy at which the two states meet, with the carrier at its band's edge. Tunnelling or a crossing off the line can make a real activation energy far lower, and a repulsive centre's field adds to it. Marcus's is (released − λ)²/4λ, for the mean relaxation energy λ, where the two are within twofold. A capture is inverted if it releases more than the final charge's relaxation energy. Light's energies are vertical ones, between the level and that band's edge. They're given where they lie in the gap and both charges keep the carrier on the defect, and don't show that it glows. A width is at half height, for a Gaussian. It takes one vibration along the line for all those in the cell, and so is narrower than they would give wherever soft and stiff ones both take part. A cross-section is for direct capture by many phonons alone, into one final structure, and is the coefficient over √(3kT/m), with the density-of-states mass. It leaves out capture through excited or hydrogen-like states, other vibrations, Auger capture and light, so a real one can be far larger. The carrier is taken to be in its band, though many oxides trap holes by themselves. A host's atom between the sites, with an empty site beside it, has sometimes just swung aside by about 1 Å, with its bonds whole. A small v is a vacancy.", "notes_with_values_in_HSE06_unless_they_name_another_method": ["In this host HSE06 traps a hole with no defect, about 0.18 eV from its band's edge. So a defect binds one only by as much as its level is deeper than that."], "band_gap_eV": {"HSE06": 5.29, "DD-r²SCAN": 6.01, "HISS": 6.14, "r²SCAN": 4.15}, "level_above_valence_band_eV": {"HSE06": 4.2, "DD-r²SCAN": 4.48, "HISS": 4.77, "r²SCAN": 3.5}, "distance_between_the_minima_u½Å": {"HSE06": 1.96, "DD-r²SCAN": 2.05, "HISS": 2.25, "r²SCAN": 1.75}, "longest_move_of_an_atom_Å": {"HSE06": 0.21, "DD-r²SCAN": 0.2, "HISS": 0.21, "r²SCAN": 0.19}, "part_of_each_relaxation_energy_from_ions_beyond_the_cell_eV": 0.27, "states": [{"charge": -2, "net_spin_μB": 0, "structure_in_HSE06": "One Pd lies 0.80 Å from a 7-fold site of Zr, with 4 O at 1.96 to 2.04 Å.", "relaxation_energy_eV": {"HSE06": 1.32, "DD-r²SCAN": 1.36, "HISS": 1.49, "r²SCAN": 1.13}, "phonon_energy_meV": {"HSE06": 51, "DD-r²SCAN": 50, "HISS": 49, "r²SCAN": 52}, "Huang_Rhys_factor": {"HSE06": 24.0, "DD-r²SCAN": 25.0, "HISS": 28.0, "r²SCAN": 20.0}}, {"charge": -3, "net_spin_μB": 1, "relaxation_energy_eV": {"HSE06": 1.25, "DD-r²SCAN": 1.3, "HISS": 1.43, "r²SCAN": 1.01}, "phonon_energy_meV": {"HSE06": 45, "DD-r²SCAN": 44, "HISS": 42, "r²SCAN": 45}, "Huang_Rhys_factor": {"HSE06": 25.0, "DD-r²SCAN": 27.0, "HISS": 31.0, "r²SCAN": 19.0}}], "electron_capture": {"reaction": "Pd_Zr(-2) + e⁻ → Pd_Zr(-3)", "centre": "repulsive", "energy_released_eV": {"HSE06": 1.09, "DD-r²SCAN": 1.53, "HISS": 1.37, "r²SCAN": 0.66}, "barrier_rests_on_an_extended_curve_in": "DD-r²SCAN", "barrier_on_the_curves_eV": {"HSE06": 0.01, "DD-r²SCAN": 0.01, "HISS": 0.0, "r²SCAN": 0.04}, "Marcus's_barrier_eV": {"HSE06": 0.01, "DD-r²SCAN": 0.01, "HISS": 0.0, "r²SCAN": 0.04}, "emitted_light_eV": {"DD-r²SCAN": 0.23}, "absorbed_light_that_frees_the_carrier_eV": {"HSE06": 2.41, "DD-r²SCAN": 2.89, "HISS": 2.86, "r²SCAN": 1.78}, "doubts_on_the_cross_section": "The coupling along the line is very weak, as it is where symmetry forbids it, so other vibrations, or a band just past the edge, may carry the capture.", "direct_multiphonon_cross_section_at_300_K_cm²": {"HSE06": 4e-21, "DD-r²SCAN": 4.4e-21, "HISS": 5.8e-21, "r²SCAN": 1.3e-21}, "its_range_among_the_hybrids_in_decades": 0.2, "in_HSE06": {"coupling_eV_per_u½Å": 0.0012, "coupling_taken_at": "Pd_Zr(-3)", "Sommerfeld_factor_at_300_K": 0.00028, "coefficient_at_300_K_cm³_per_s": 2.7e-14, "cross_section_cm²": {"150 K": 3.6e-22, "450 K": 1.1e-20}, "its_activation_energy_near_300_K_eV": 0.07}}, "hole_capture": {"reaction": "Pd_Zr(-3) + h⁺ → Pd_Zr(-2)", "centre": "attractive", "energy_released_eV": {"HSE06": 4.2, "DD-r²SCAN": 4.48, "HISS": 4.77, "r²SCAN": 3.5}, "barrier_rests_on_an_extended_curve_in": "HISS", "Marcus's_barrier_eV": {"HSE06": 1.66, "DD-r²SCAN": 1.87, "HISS": 1.87, "r²SCAN": 1.38}, "emitted_light_eV": {"HSE06": 2.88, "DD-r²SCAN": 3.12, "HISS": 3.28, "r²SCAN": 2.37}, "its_width_at_0_K_eV": {"HSE06": 0.62, "DD-r²SCAN": 0.62, "HISS": 0.64, "r²SCAN": 0.59}, "absorbed_light_that_frees_the_carrier_eV": {"DD-r²SCAN": 5.78}, "doubts_on_the_cross_section": "In HSE06 the capture releases over three times its relaxation energy, where one vibration gives far too little, and other routes usually take over. An attractive centre often captures much faster through its hydrogen-like states.", "direct_multiphonon_cross_section_at_300_K_cm²": {"HSE06": "under 1e-24", "DD-r²SCAN": "under 1e-24", "HISS": "under 1e-24", "r²SCAN": "under 1e-24"}, "in_HSE06": {"coupling_eV_per_u½Å": 0.006, "coupling_taken_at": "Pd_Zr(-2)", "Sommerfeld_factor_at_300_K": 39.0}}, "agreement_between_methods": {"the_level_lies": {"in the gap's upper half": "HSE06, DD-r²SCAN, HISS and r²SCAN"}, "the_lower_barrier_on_the_curves_is": {"the electron's": "HSE06, DD-r²SCAN, HISS and r²SCAN"}, "the_electron's_capture_is": {"not inverted": "HSE06, HISS and r²SCAN", "inverted": "DD-r²SCAN"}, "the_hole's_capture_is": {"inverted": "HSE06, DD-r²SCAN, HISS and r²SCAN"}, "range_of_λ_among_the_hybrids_as_percent_of_its_mean": 13}, "atoms_in_HSE06": {"orbital_that_takes_the_carrier": "By Löwdin's projections at x = 0.5 and one k-point, which can make like atoms differ, it has 56% on Pd1 (mostly d), 8% on O4 (mostly p), 7% on O3 (mostly p), 7% on O1 (mostly p) and 6% on O2 (mostly p), and 1% on the half of the atoms that is furthest from the defect.", "bonds_and_near_distances_that_change_most_Å_from_-2_to_-3": ["O4–Pd1 2.038 → 2.261", "O3–Pd1 2.021 → 2.164", "O1–Pd1 1.963 → 2.091", "O4–Zr2 2.268 → 2.147", "O2–Pd1 2.011 → 2.120", "Zr1–O3 2.129 → 2.048"], "columns": "atom | place at x = 0, in Å from the defect's middle | move to x = 1, in Å | moments at x = 0 and 1, in μB | Bader charges likewise", "nearest_atoms": ["Pd1 | 0.00 0.00 0.00 | 0.04 0.03 -0.06 | 0.00 0.76 | 0.98 0.63", "O1 | -0.90 -1.74 -0.07 | 0.02 -0.11 0.00 | 0.00 0.04 | -1.21 -1.25", "O2 | 1.02 1.58 0.71 | 0.08 0.07 0.10 | 0.00 0.03 | -1.29 -1.32", "O3 | -1.50 0.98 -0.94 | -0.07 0.10 -0.11 | 0.00 0.05 | -1.24 -1.27", "O4 | 1.44 -1.10 0.94 | 0.15 -0.12 0.08 | 0.00 0.07 | -1.28 -1.34", "Zr1 | -2.07 0.34 -2.89 | -0.02 0.03 -0.01 | 0.00 0.01 | 2.71 2.71", "Zr2 | 2.49 -2.61 -0.38 | -0.01 0.01 0.02 | 0.00 0.01 | 2.73 2.73", "Zr3 | -2.63 -2.69 -0.32 | 0.01 0.00 0.01 | 0.00 0.01 | 2.71 2.68"]}, "curves_in_HSE06": {"columns": "x | Q in u½Å | the cell's energy in eV above its own minimum, of Pd_Zr(-2) | of Pd_Zr(-3). Brackets mark a point that the curve leaves out, as one charge's electrons are changing their state there or before it, and a dash one that wasn't obtained.", "points": ["-1.31 | -2.57 | 2.631 | –", "-0.99 | -1.95 | 1.425 | –", "-0.68 | -1.33 | 0.622 | –", "-0.35 | -0.69 | 0.157 | (1.600)", "0.00 | 0.00 | 0.000 | 0.979", "0.25 | 0.49 | 0.073 | 0.548", "0.50 | 0.98 | 0.281 | 0.240", "0.75 | 1.47 | 0.610 | 0.059", "1.00 | 1.96 | 1.047 | 0.000", "1.38 | 2.72 | 1.903 | 0.133", "1.82 | 3.57 | 3.109 | 0.588", "2.28 | 4.47 | 4.600 | 1.386", "2.77 | 5.45 | 6.398 | 2.583"]}, "host_crystal": {"primitive_cell_Å": ["5.1534 0.0000 -0.0098", "0.0000 5.2249 0.0000", "-0.8617 0.0000 5.2606"], "supercell_matrix": [[-1, -2, -1], [1, -2, 1], [-2, 1, 1]], "nearest_image_Å": 12.5, "means_over_directions_in_r²SCAN": {"optical_permittivity": 4.86, "static_permittivity": 20.1, "mean_longitudinal_optical_phonon_meV": 87}, "masses_of_one_band_and_valley_in_HSE06": {"electron": {"density_of_states": 3.1, "harmonic_mean": 1.4}, "hole": {"density_of_states": 3.3, "harmonic_mean": 2.6}}}, "run_times": ["HSE06 relaxation and search for lower electronic states in our DFT code, 3 runs (144 atoms): 25 to 31 s each on one H100.", "HSE06 in our DFT code: both charges' relaxations, the points of both curves, and the searches for lower electronic states (144 atoms): 171 s on one H100.", "HSE06 relaxation of the perfect supercell, and band edges in the primitive cell, in our DFT code (144 atoms): 16 s on one H200.", "HSE06 electron–phonon couplings with the band edges in our DFT code (144 atoms): 136 s on one H100.", "DD-r²SCAN in our DFT code: both charges' relaxations, the points of both curves, and the searches for lower electronic states (144 atoms): 239 s on one H100.", "DD-r²SCAN relaxation of the perfect supercell, and band edges in the primitive cell, in our DFT code (144 atoms): 24 s on one H200.", "HISS in our DFT code: both charges' relaxations, the points of both curves, and the searches for lower electronic states (144 atoms): 336 s on one H100.", "HISS relaxation of the perfect supercell, and band edges in the primitive cell, in our DFT code (144 atoms): 33 s on one H200.", "r²SCAN in our DFT code: both charges' relaxations, the points of both curves, and the searches for lower electronic states (144 atoms): 858 s on 32 vCPUs (AMD EPYC 9755).", "r²SCAN relaxation of the perfect supercell, and band edges in the primitive cell, in our DFT code (144 atoms): 12 s on 32 vCPUs (AMD EPYC)."]}